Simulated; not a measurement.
{"formula": "Mo3Rh2Ir3", "space_group": "Immm", "property": "electric field gradients and quadrupole couplings", "method": {"name": "r²SCAN", "program": "dft", "known_error": "These runs use's own PAW data, which differ from the ground state's."}, "notes": ["The gradients are for atoms at rest. Vzz is the tensor's principal value of largest size. A coupling is the size of eQVzz/h, for the isotope's tabulated quadrupole moment Q (Stone, IAEA, INDC(NDS)-0833, 2021). A site's number counts its element's sites in the structure's order.", "Spin–orbit coupling is left out, which can move the gradients at and beside Ir. In our tests it moved some heavy elements' by next to nothing, and Bi's in Bi₂Se₃ by over half."], "caution": "Some of these results are doubtful; see the notes after them.", "values": {"sites": {"Mo1": {"Vzz_1e21_V_per_m2": -1.8, "asymmetry": 0.01, "isotope": "95Mo", "quadrupole_coupling_size_MHz": 0.96, "highest_NQR_line_MHz": 0.288}, "Mo2": {"Vzz_1e21_V_per_m2": 1.2, "asymmetry": 0.29, "isotope": "95Mo", "quadrupole_coupling_size_MHz": 0.638, "highest_NQR_line_MHz": 0.188}, "Rh": {"Vzz_1e21_V_per_m2": 0.59, "asymmetry": 0.02}, "Ir1": {"Vzz_1e21_V_per_m2": -2.99, "asymmetry": 0.04, "Vzz_axis": "along c", "isotope": "191Ir", "quadrupole_coupling_size_MHz": 58.9, "highest_NQR_line_MHz": 29.5}, "Ir2": {"Vzz_1e21_V_per_m2": 3.51, "asymmetry": 0.1, "Vzz_axis": "along a", "isotope": "191Ir", "quadrupole_coupling_size_MHz": 69.3, "highest_NQR_line_MHz": 34.7}}}, "structure": {"cell": {"a": 3.867, "b": 3.874, "c": 15.474}, "sites": [["Mo", "2a", 0, 0, 0], ["Mo", "4j", 0.5, 0, 0.3728], ["Rh", "4i", 0, 0, 0.2514], ["Ir", "2c", 0.5, 0.5, 0], ["Ir", "4j", 0.5, 0, 0.124]], "relaxed_in": "r²SCAN", "starting_structure": "a calculated one from the Alexandria database"}, "ground_state": {"method": "r²SCAN", "program": "dft", "energy_above_hull_meV_per_atom": 63, "magnetic_order": "none"}, "notes_on_the_results": {"notes": ["By Löwdin's projections in the DFT code, Ir1's d orbitals hold 7.85 electrons, and dxy + dx²−y² − (dxz + dyz)/2 − dz² is 0.00, with z along the axis of Vzz; Ir2's d orbitals hold 7.86 electrons, and dxy + dx²−y² − (dxz + dyz)/2 − dz² is +0.01, with z along the axis of Vzz. These counts move charge from anions to cations, so they compare only between sites with like neighbours, and to about 0.03 electron. A positive imbalance makes Vzz more positive, but uneven p orbitals, which aren't counted, often outweigh it.", "The gradient at Ir1 and Ir2 is less sure than the known error says.", "At Mo1, Mo2 and Rh, a coarser mesh of k-points may change the gradient by up to a quarter, or by 0.04 × 10²¹ V/m² where it is small."]}, "run_times": {"this_property": ["r²SCAN single point with electric field gradients (8 atoms, 3,456 k-points): 2.8 min on 4 vCPUs (Intel Xeon).", "r²SCAN single point with electric field gradients on a coarser k-mesh as a check (8 atoms, 1,728 k-points): 82 s on 4 vCPUs (Intel Xeon).", "r²SCAN single point (8 atoms, 800 k-points): 37 s on 4 vCPUs (Intel Xeon).", "Together these used 19 vCPU-minutes."]}}